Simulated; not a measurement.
{"formula": "Cs3KCd2Cl8", "space_group": "P-3m1", "property": "orbital make-up of the electronic states", "method": {"name": "r²SCAN+rVV10, with Löwdin's projections of the states", "program": "our DFT code", "known_error": "In our tests on 61 crystals, our DFT code and VASP agreed within 0.05 eV on a centre and 1 point on a share nine times in ten, but another choice of orbitals often changes a share by 10 to 60% of itself, and typically moves a centre by 0.1 eV, or by 0.3 for an early metal's d and 0.7 for a metal's p."}, "notes": ["Our DFT code projects the states on free atoms' orbitals, made orthogonal by Löwdin's method, and our own script averages over energy, so counts and shares are approximate.", "A shell's centre is the mean energy of the middle 80% of its filled states, over all its element's atoms, and its marks are the means around their 10% and 90% points. Its count includes its share of the bonds, so a formally empty shell has one too.", "In our tests against measurement (in arXiv:1505.05245 and arXiv:2007.11150), r²SCAN put the d states of Zn and Cd 1.6 to 3.2 eV too high.", "Energies are from the valence-band top, and states are counted down to −17 eV. A shell may have gaps between its marks, so its centre is a mean and needn't be a level. Weight in a distant band can pull a mark far out, and the centre too.", "The shares of the highest filled and the lowest empty state are means over any states that are degenerate with them. Those within 0.3 eV can differ, since a flatter band nearby can outweigh that state.", "The empty d shell of Cs isn't projected on, so the other atoms' shares take in part of that weight.", "These states are calculated without spin–orbit coupling, which would split Cs 5p.", "The remaining notes are on the crystal's structure and ground state.", "The gap of a halide in r²SCAN+rVV10 is typically 25 to 35% too narrow, by our tests."], "caution": "Some of these results are doubtful; see the notes after them.", "values": {"filled_shells": {"Cs 5p": {"electrons_per_atom": 6.0, "centre_eV": -6.1, "lower_mark_eV": -6.3, "upper_mark_eV": -6.0}, "K 3p": {"electrons_per_atom": 6.0, "centre_eV": -10.98, "lower_mark_eV": -11.2, "upper_mark_eV": -10.9}, "Cd 4d": {"electrons_per_atom": 10.0, "centre_eV": -6.26, "lower_mark_eV": -6.4, "upper_mark_eV": -5.5}, "Cl 3p": {"electrons_per_atom": 5.7, "centre_eV": -0.83, "lower_mark_eV": -2.2, "upper_mark_eV": -0.2}}, "shares_within_0.3_eV_of_the_valence_band_top_percent": {"Cl 3p": 96, "Cd 4d": 3, "the rest": 1}, "shares_within_0.3_eV_of_the_conduction_band_bottom_percent": {"Cl 3p": 12, "the rest": 88}, "shares_of_the_highest_filled_state_percent": {"Cl 3p": 96, "Cd 4d": 3, "the rest": 1}, "shares_of_the_lowest_empty_state_percent": {"Cl 3p": 9, "the rest": 91}}, "structure": {"cell": {"a": 7.556, "c": 9.859}, "sites": [["Cs", "1a", 0, 0, 0], ["Cs", "2d", "1/3", "2/3", 0.3918], ["K", "1b", 0, 0, 0.5], ["Cd", "2d", "1/3", "2/3", 0.8172], ["Cl", "2d", "1/3", "2/3", 0.0601], ["Cl", "6i", 0.1667, 0.8333, 0.6981]], "relaxed_in": "r²SCAN+rVV10", "starting_structure": "a calculated one from the Alexandria database"}, "ground_state": {"method": "r²SCAN+rVV10", "program": "our DFT code", "energy_above_hull_meV_per_atom": 79, "magnetic_order": "none"}, "notes_on_the_results": {"notes": ["The highest energy at which Cs 5p holds most of the states is −5.92 eV, and the next band begins 2.70 eV above that. The highest energy at which K 3p holds most of the states is −10.92 eV, and the next band begins 4.35 eV above that.", "The rest of the states lies in shells that aren't named, such as most elements' outer s, or in no orbital, as between the atoms. At the conduction-band bottom it is so large that the named shells are a poor description. Most metals' empty p shells aren't projected on, so their neighbours' counts and shares take in part of that weight."]}, "run_times": {"this_property": ["Our DFT code, r²SCAN+rVV10 single point with density of states (14 atoms, 48 k-points, 486-point k-mesh for the density of states): 25 s on 16 vCPUs (Intel Xeon)."]}}